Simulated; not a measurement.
{"subject": "A step of wet etching: the Si–O bond of Si(OH)₂F–OSi(OH)₃, attacked in water by HF₂⁻, with 6 further water molecules", "context": "The cluster is a free molecule that stands for one site of SiO₂, with no lattice to hold it. The etchant is met in buffered and dilute HF. Clusters and etchants are crossed systematically, so this needn't be a workable etch, and one step's rate isn't a film's etch rate.", "cluster_smiles": "O[Si](O)(O)[O:2][Si:1](O)(O)F", "etchant_smiles": "[F-:3].F", "numbered_atoms": "1 is the centre, 2 leaves it, and 3 or an atom like it attacks. Protons on N, O, S and halogens are free to move, so the names are of the starting forms.", "total_charge": -1, "method": {"search": "A learned potential (OrbMol-v2), with a correction for the solvent that we fitted to DFT, searched at random for the complexes, intermediates and saddles, with protons passing directly or by way of the other molecules. It kept only paths on which the named etchant breaks the named bond, though a water may bind the centre too, and which leave the cluster's other bonds whole. So an attack by another of the molecules, on another bond or on a capping group may be faster. Most of that search ran on a quicker network that we taught to copy the potential, which then refined the lowest. All structures are closed shells, so no path by way of radicals, or of the solid's own electrons and holes, was searched.", "structures_and_vibrations": "B3LYP-D4 in PySCF, in a C-PCM continuum of water with SMD's radii (but at least 2 Å for metals), then converged the lowest candidates, followed each saddle downhill to both its ends by relaxations in short steps, and gave the vibrations, by differences of its forces. Its basis is def2-SVP on H to F, and def2-TZVP on heavier atoms without the main groups' f functions, with diffuse functions on N, chalcogens and halogens. Every structure, vibration and energy here is from DFT or beyond. ", "energies": "Final energies are single points by PySCF, in the def2-TZVPD basis with density fitting, in SMD's continuum of water at 25 °C, with SMD18's radii for Br and I and at least 2 Å for each metal. Elements past Kr have def2's scalar-relativistic core potentials, and there is no other relativity, no spin–orbit coupling and no counterpoise correction. The second continuum is C-PCM, with 1.2 times the van der Waals radii (1.32 Å for H, and at least 2.4 Å for metals) and no surface tensions. The values in a vacuum are on the same structures. There most ions with two or more negative charges don't bind their last electrons, which only the basis holds in. CCSD(T) is a composite estimate of its basis limit in a vacuum, with ωB97M-V's solvation energy added: Hartree–Fock in quadruple zeta, MP2's correlation extrapolated from triple and quadruple zeta (both by PySCF), and Psi4's DLPNO-CCSD(T) less its local MP2 in triple zeta, with its normal cut-offs, but for a tight one on pairs and looser ones on triples. The bases are jun-cc-pV(n+d)Z for H, B to F and Al to Cl, cc-pwCVnZ for the d block, and aug-cc-pwCVnZ less its highest diffuse shell for the heavier p block, with core potentials from Cu on. The d block's outer cores and the heavier p block's d shells are correlated, and other cores are frozen. On 14 small reactions of ours, the local approximation was 0.014 eV (0.6% of their mean size) from canonical CCSD(T) on average, and at most 0.04 eV (3%), and bound every complex a little too weakly. ωB97M-V was repeated in def2-QZVPPD, as a check of the basis. Psi4 repeated ωB97M-V as a second code, with PCMSolver's IEF-PCM on the same spheres, in the median of five tilings. It began from PySCF's orbitals in a small basis, and took from PySCF SMD's surface tensions and any core potentials' integrals.", "charges_and_bond_orders": "Charges, Wiberg's bond orders (both in intrinsic atomic orbitals) and frontier levels are ωB97M-V's in SMD. Atoms are numbered by their lines in that point's own structure, and angles are in degrees.", "free_energies": "A free energy adds to each method's energy the zero-point and thermal terms of a rigid rotor and harmonic oscillator, with Grimme's free-rotor entropy for soft modes, at 1 mol/L. Each state is the lowest arrangement that was found for it, with no symmetry number or entropy of conformers, so values are for one bond. Changes of conformer and of hydrogen bonds, the moves of protons away from an intermediate's centre or within the reactants' and products' complexes, and a metal's uptake of water are all taken to be fast.", "barriers_and_rates": "The barrier is the largest rise in free energy along the path, from the separate reactants, their complex, or any intermediate that is reached before that rise's top. B3LYP-D4, with estimated thermal terms, judges which minima off the path are so reached. But where such a minimum seemed deep enough to raise the barrier, and its way in lay within about 30 kJ/mol of that top, ωB97M-V at 25 °C settles it for all methods. Every method's barrier is along the path that is lowest by ωB97M-V, which needn't be its own lowest. Rates are Eyring's, with no tunnelling or recrossing. The continuum is that of pure water at 25 °C at every temperature, which is a rough stand-in for a hot or concentrated bath, and its own entropy is counted in the energy. Bringing molecules together costs a gas's entropy here, so a barrier from the separate reactants probably grows too fast with temperature, by roughly 15 kJ/mol in 100 K, and these rates give no reliable activation energy."}, "known_errors": "These calculations missed their check against measurements, in every method. On 31 measured rates of molecules in water, ωB97M-V's barriers are 13 kJ/mol (17%) off on average, which is over a hundredfold in rate. It orders 49 of 53 clearly different pairs of molecules' rates rightly, but its differences are about as far off as the measured ones are large. Against 19 etch rates of Si, Ge and their compounds, each taken as one site's barrier, it's 27 kJ/mol (30%) off, and orders only 16 of 21 clear pairs rightly, so it doesn't predict selectivities. Its 22 activation energies are 30 kJ/mol (51%) too low on average. No molecule tested an oxidation, fluoride's attack on Si, or any bond of Si or Ge but Si–O, and nothing tested HfO₂, ZrO₂, a low-k film or any III–V compound but AlN. For Si–O bonds, ωB97M-V's barriers are 13 kJ/mol (19%) too high on average for four methylsiloxanes with H₃O⁺ and OH⁻, but 30 (30%) too low against six etch rates of silica. In our own tests, three new searches in place of the one, with an earlier and less thorough way of following them up, moved 102 barriers by 4 kJ/mol (6%) on average, 13 of them by over 10, and by at most 26. Converging and vibrating the structures again in a triple-zeta basis on every atom moved 21 smaller cases' barriers by 1.2 kJ/mol (1.4%) on average, and by at most 4. The forces leave out the grid's response. Adding it, on a finer grid, moved 34 structures' free energies by 0.3 kJ/mol on average (0.4% of a typical barrier), and by at most 3.", "separate_reactants": {"about": "The zero of every level is the cluster alone at 1 mol/L, and the etchant together with its waters at 1 mol/L, each in the continuum.", "cluster": {"centre": "Si6", "centre's_charge": 2.04, "centre's_neighbours": [{"atoms": "Si6–O5", "group": "O(Si), which leaves", "length_ang": 1.609, "bond_order": 0.73, "charge": -1.03, "hydrogen_bonds_accepted": 0}, {"atoms": "Si6–O7", "group": "OH", "length_ang": 1.621, "bond_order": 0.78, "charge": -0.91, "hydrogen_bonds_accepted": 0, "angle_from_the_leaving_atom": 114}, {"atoms": "Si6–O8", "group": "OH", "length_ang": 1.618, "bond_order": 0.78, "charge": -0.91, "hydrogen_bonds_accepted": 0, "angle_from_the_leaving_atom": 109}, {"atoms": "Si6–F9", "group": "F", "length_ang": 1.608, "bond_order": 0.63, "charge": -0.58, "hydrogen_bonds_accepted": 0, "angle_from_the_leaving_atom": 106}], "highest_filled_eV": -11.588, "lowest_empty_eV": 0.46, "imaginary_modes_counted_as_real_per_cm": ["20i"]}, "etchant_with_its_waters": {"molecules": "HF₂⁻ + 6 H₂O", "highest_filled_eV": -11.17}}, "mechanism": "associative: the centre takes a new group, and the bond breaks afterwards", "lowest_path_found": [{"point": "the reactants' complex", "molecules": "Si₂H₅O₆F + 2 F⁻ + H₃O⁺ + 5 H₂O", "free_energy_at_25_C_kJ_per_mol": {"ωB97M-V": -2.4, "PBE0-D3(BJ)": -20.5, "r²SCAN-D4": -22.6, "LC-ωPBE-D3(BJ)": -10.1, "ωB97M-V in C-PCM": -1.0}, "energy_without_thermal_terms_by_ωB97M-V_kJ_per_mol": -76.6, "centre": "Si6", "centre's_charge": 2.0, "centre's_neighbours": [{"atoms": "Si6–O5", "group": "O(Si), which leaves", "length_ang": 1.615, "bond_order": 0.73, "charge": -1.03, "hydrogen_bonds_accepted": 0}, {"atoms": "Si6–O7", "group": "OH", "length_ang": 1.611, "bond_order": 0.81, "charge": -0.94, "hydrogen_bonds_accepted": 0, "angle_from_the_leaving_atom": 114}, {"atoms": "Si6–O8", "group": "OH", "length_ang": 1.623, "bond_order": 0.77, "charge": -0.92, "hydrogen_bonds_accepted": 1, "angle_from_the_leaving_atom": 112}, {"atoms": "Si6–F9", "group": "F", "length_ang": 1.612, "bond_order": 0.62, "charge": -0.59, "hydrogen_bonds_accepted": 0, "angle_from_the_leaving_atom": 106}]}, {"point": "saddle 1", "what": "Between the two ends of its descents, Si6–F11 forms and H26 moves from O13 to F10.", "unstable_mode_per_cm": "191i", "that_mode_mostly_changes": ["Si6–F11"], "free_energy_at_25_C_kJ_per_mol": {"ωB97M-V": 32.3, "PBE0-D3(BJ)": 29.9, "r²SCAN-D4": 20.5, "LC-ωPBE-D3(BJ)": 33.5, "ωB97M-V in C-PCM": 34.8}, "energy_without_thermal_terms_by_ωB97M-V_kJ_per_mol": -46.7, "centre": "Si6", "centre's_charge": 1.96, "centre's_neighbours": [{"atoms": "Si6–O5", "group": "O(Si), which leaves", "length_ang": 1.636, "bond_order": 0.69, "charge": -1.02, "hydrogen_bonds_accepted": 1}, {"atoms": "Si6–O7", "group": "OH", "length_ang": 1.653, "bond_order": 0.72, "charge": -0.88, "hydrogen_bonds_accepted": 1, "angle_from_the_leaving_atom": 117}, {"atoms": "Si6–O8", "group": "OH", "length_ang": 1.626, "bond_order": 0.79, "charge": -0.91, "hydrogen_bonds_accepted": 0, "angle_from_the_leaving_atom": 116}, {"atoms": "Si6–F9", "group": "F", "length_ang": 1.643, "bond_order": 0.56, "charge": -0.62, "hydrogen_bonds_accepted": 0, "angle_from_the_leaving_atom": 100}, {"atoms": "Si6–F11", "group": "F", "length_ang": 2.223, "bond_order": 0.2, "charge": -0.64, "hydrogen_bonds_accepted": 2, "angle_from_the_leaving_atom": 83}], "other_changing_bonds": [{"atoms": "F10–H26", "length_ang": 1.288, "bond_order": 0.29}, {"atoms": "O13–H26", "length_ang": 1.097, "bond_order": 0.54}]}, {"point": "intermediate 1", "what": "an adduct", "molecules": "Si₂H₅O₆F₂⁻ + HF + 6 H₂O", "free_energy_at_25_C_kJ_per_mol": {"ωB97M-V": -1.4, "PBE0-D3(BJ)": -1.9, "r²SCAN-D4": -6.5, "LC-ωPBE-D3(BJ)": 0.1, "ωB97M-V in C-PCM": -2.7}, "energy_without_thermal_terms_by_ωB97M-V_kJ_per_mol": -77.5, "centre": "Si6", "centre's_charge": 1.94, "centre's_neighbours": [{"atoms": "Si6–O5", "group": "O(Si), which leaves", "length_ang": 1.65, "bond_order": 0.67, "charge": -1.03, "hydrogen_bonds_accepted": 0}, {"atoms": "Si6–O7", "group": "OH", "length_ang": 1.677, "bond_order": 0.69, "charge": -0.89, "hydrogen_bonds_accepted": 1, "angle_from_the_leaving_atom": 117}, {"atoms": "Si6–O8", "group": "OH", "length_ang": 1.679, "bond_order": 0.69, "charge": -0.89, "hydrogen_bonds_accepted": 1, "angle_from_the_leaving_atom": 118}, {"atoms": "Si6–F9", "group": "F", "length_ang": 1.737, "bond_order": 0.46, "charge": -0.62, "hydrogen_bonds_accepted": 1, "angle_from_the_leaving_atom": 91}, {"atoms": "Si6–F11", "group": "F", "length_ang": 1.737, "bond_order": 0.46, "charge": -0.62, "hydrogen_bonds_accepted": 1, "angle_from_the_leaving_atom": 93}]}, {"point": "saddle 2", "what": "Between the two ends of its descents, Si6–O5 breaks and H26 moves from O13 to O5.", "unstable_mode_per_cm": "534i", "that_mode_mostly_changes": ["O13–H26", "O5–H26"], "free_energy_at_25_C_kJ_per_mol": {"ωB97M-V": 30.8, "PBE0-D3(BJ)": 27.6, "r²SCAN-D4": 19.1, "LC-ωPBE-D3(BJ)": 30.2, "ωB97M-V in C-PCM": 30.3}, "energy_without_thermal_terms_by_ωB97M-V_kJ_per_mol": -42.8, "centre": "Si6", "centre's_charge": 1.96, "centre's_neighbours": [{"atoms": "Si6–O5", "group": "OH(Si), which leaves", "length_ang": 1.923, "bond_order": 0.38, "charge": -0.92, "hydrogen_bonds_accepted": 0}, {"atoms": "Si6–O7", "group": "OH", "length_ang": 1.647, "bond_order": 0.75, "charge": -0.94, "hydrogen_bonds_accepted": 0, "angle_from_the_leaving_atom": 90}, {"atoms": "Si6–O8", "group": "OH", "length_ang": 1.649, "bond_order": 0.75, "charge": -0.93, "hydrogen_bonds_accepted": 0, "angle_from_the_leaving_atom": 89}, {"atoms": "Si6–F9", "group": "F", "length_ang": 1.683, "bond_order": 0.52, "charge": -0.65, "hydrogen_bonds_accepted": 0, "angle_from_the_leaving_atom": 177}, {"atoms": "Si6–F10", "group": "F", "length_ang": 1.639, "bond_order": 0.57, "charge": -0.6, "hydrogen_bonds_accepted": 0, "angle_from_the_leaving_atom": 86}], "other_changing_bonds": [{"atoms": "O5–H26", "length_ang": 1.169, "bond_order": 0.45}, {"atoms": "O13–H26", "length_ang": 1.255, "bond_order": 0.38}]}, {"point": "the products' complex", "molecules": "SiH₂O₂F₃⁻ + SiH₄O₄ + 6 H₂O", "free_energy_at_25_C_kJ_per_mol": {"ωB97M-V": -18.9, "PBE0-D3(BJ)": -15.1, "r²SCAN-D4": -20.7, "LC-ωPBE-D3(BJ)": -13.1, "ωB97M-V in C-PCM": -14.1}, "energy_without_thermal_terms_by_ωB97M-V_kJ_per_mol": -96.7, "centre": "Si6", "centre's_charge": 1.99, "centre's_neighbours": [{"atoms": "Si6–O5", "group": "OH(Si), which leaves", "length_ang": 4.267, "bond_order": 0, "charge": -0.91, "hydrogen_bonds_accepted": 1}, {"atoms": "Si6–O7", "group": "OH", "length_ang": 1.659, "bond_order": 0.71, "charge": -0.9, "hydrogen_bonds_accepted": 1}, {"atoms": "Si6–O8", "group": "OH", "length_ang": 1.68, "bond_order": 0.67, "charge": -0.88, "hydrogen_bonds_accepted": 1}, {"atoms": "Si6–F9", "group": "F", "length_ang": 1.688, "bond_order": 0.51, "charge": -0.65, "hydrogen_bonds_accepted": 0}, {"atoms": "Si6–F10", "group": "F", "length_ang": 1.738, "bond_order": 0.47, "charge": -0.63, "hydrogen_bonds_accepted": 1}, {"atoms": "Si6–F11", "group": "F", "length_ang": 1.64, "bond_order": 0.59, "charge": -0.6, "hydrogen_bonds_accepted": 0}], "imaginary_modes_counted_as_real_per_cm": ["14i"]}], "barrier": {"at_25_C_kJ_per_mol": {"ωB97M-V": 34.7, "PBE0-D3(BJ)": 50.4, "r²SCAN-D4": 43.1, "LC-ωPBE-D3(BJ)": 43.7, "ωB97M-V in C-PCM": 35.9}, "range_over_the_methods_kJ_per_mol": 15.7, "that_range_as_percent_of_ωB97M-V's_barrier": 45, "by_ωB97M-V_it_runs": "from the reactants' complex to saddle 1", "its_parts_by_ωB97M-V_kJ_per_mol": {"energy_in_a_vacuum": 41.3, "the_continuum": -11.4, "zero_point_energy": 2.4, "thermal_enthalpy": -1.6, "minus_T_times_entropy": 4.0}, "the_same_rise_by_the_structures'_B3LYP-D4_kJ_per_mol": 56.1, "the_same_rise_in_repeats_kJ_per_mol": {"ωB97M-V/def2-QZVPPD": 35.3, "ωB97M-V by Psi4": 34.7}}, "rates": [{"celsius": 25, "barrier_by_ωB97M-V_kJ_per_mol": 34.7, "log10_of_the_rate_per_second_with_1_mol_per_L_of_etchant": {"ωB97M-V": 6.7, "PBE0-D3(BJ)": 4.0, "r²SCAN-D4": 5.2, "LC-ωPBE-D3(BJ)": 5.1, "ωB97M-V in C-PCM": 6.5}, "log10_of_the_dilute_rate_constant_from_the_separate_reactants_by_ωB97M-V_L_per_mol_s": 7.1}, {"celsius": 80, "barrier_by_ωB97M-V_kJ_per_mol": 45.1, "log10_of_the_rate_per_second_with_1_mol_per_L_of_etchant": {"ωB97M-V": 6.2, "PBE0-D3(BJ)": 5.4, "r²SCAN-D4": 6.5, "LC-ωPBE-D3(BJ)": 6.0, "ωB97M-V in C-PCM": 5.8}}], "another_path": {"mechanism": "associative: the centre takes a new group, and the bond breaks afterwards", "points": ["the reactants' complex", "saddle 1", "intermediate 1", {"point": "saddle 3", "what": "Between the two ends of its descents, H26 moves from O13 to O5.", "unstable_mode_per_cm": "405i", "that_mode_mostly_changes": ["O13–H26", "O5–H26"], "free_energy_at_25_C_kJ_per_mol": {"ωB97M-V": 33.0, "PBE0-D3(BJ)": 29.1, "r²SCAN-D4": 21.2, "LC-ωPBE-D3(BJ)": 30.9, "ωB97M-V in C-PCM": 34.5}, "energy_without_thermal_terms_by_ωB97M-V_kJ_per_mol": -40.1, "centre": "Si6", "centre's_charge": 1.96, "centre's_neighbours": [{"atoms": "Si6–O5", "group": "OH(Si), which leaves", "length_ang": 1.869, "bond_order": 0.41, "charge": -0.91, "hydrogen_bonds_accepted": 0}, {"atoms": "Si6–O7", "group": "OH", "length_ang": 1.676, "bond_order": 0.68, "charge": -0.89, "hydrogen_bonds_accepted": 1, "angle_from_the_leaving_atom": 86}, {"atoms": "Si6–O8", "group": "OH", "length_ang": 1.639, "bond_order": 0.78, "charge": -0.95, "hydrogen_bonds_accepted": 0, "angle_from_the_leaving_atom": 91}, {"atoms": "Si6–F9", "group": "F", "length_ang": 1.692, "bond_order": 0.52, "charge": -0.64, "hydrogen_bonds_accepted": 0, "angle_from_the_leaving_atom": 177}, {"atoms": "Si6–F10", "group": "F", "length_ang": 1.637, "bond_order": 0.58, "charge": -0.59, "hydrogen_bonds_accepted": 0, "angle_from_the_leaving_atom": 88}], "other_changing_bonds": [{"atoms": "O5–H26", "length_ang": 1.152, "bond_order": 0.47}, {"atoms": "O13–H26", "length_ang": 1.275, "bond_order": 0.36}]}, {"point": "intermediate 2", "what": "an adduct", "molecules": "Si₂H₆O₆F₂ + F⁻ + 6 H₂O", "free_energy_at_25_C_kJ_per_mol": {"ωB97M-V": 32.1, "PBE0-D3(BJ)": 30.3, "r²SCAN-D4": 23.4, "LC-ωPBE-D3(BJ)": 33.6, "ωB97M-V in C-PCM": 28.5}, "energy_without_thermal_terms_by_ωB97M-V_kJ_per_mol": -50.0, "centre": "Si6", "centre's_charge": 1.97, "centre's_neighbours": [{"atoms": "Si6–O5", "group": "OH(Si), which leaves", "length_ang": 1.927, "bond_order": 0.36, "charge": -0.86, "hydrogen_bonds_accepted": 0}, {"atoms": "Si6–O7", "group": "OH", "length_ang": 1.668, "bond_order": 0.69, "charge": -0.89, "hydrogen_bonds_accepted": 1, "angle_from_the_leaving_atom": 85}, {"atoms": "Si6–O8", "group": "OH", "length_ang": 1.632, "bond_order": 0.79, "charge": -0.95, "hydrogen_bonds_accepted": 0, "angle_from_the_leaving_atom": 90}, {"atoms": "Si6–F9", "group": "F", "length_ang": 1.68, "bond_order": 0.53, "charge": -0.64, "hydrogen_bonds_accepted": 0, "angle_from_the_leaving_atom": 177}, {"atoms": "Si6–F10", "group": "F", "length_ang": 1.631, "bond_order": 0.58, "charge": -0.59, "hydrogen_bonds_accepted": 0, "angle_from_the_leaving_atom": 86}]}, {"point": "saddle 4", "what": "Between the two ends of its descents, Si6–O5 breaks.", "unstable_mode_per_cm": "34i", "that_mode_mostly_changes": ["O5–Si6"], "free_energy_at_25_C_kJ_per_mol": {"ωB97M-V": 32.3, "PBE0-D3(BJ)": 32.1, "r²SCAN-D4": 27.1, "LC-ωPBE-D3(BJ)": 37.0, "ωB97M-V in C-PCM": 28.7}, "energy_without_thermal_terms_by_ωB97M-V_kJ_per_mol": -35.3, "centre": "Si6", "centre's_charge": 2.02, "centre's_neighbours": [{"atoms": "Si6–O5", "group": "OH(Si), which leaves", "length_ang": 2.583, "bond_order": 0.11, "charge": -0.9, "hydrogen_bonds_accepted": 0}, {"atoms": "Si6–O7", "group": "OH", "length_ang": 1.628, "bond_order": 0.76, "charge": -0.91, "hydrogen_bonds_accepted": 0, "angle_from_the_leaving_atom": 77}, {"atoms": "Si6–O8", "group": "OH", "length_ang": 1.593, "bond_order": 0.85, "charge": -0.95, "hydrogen_bonds_accepted": 0, "angle_from_the_leaving_atom": 82}, {"atoms": "Si6–F9", "group": "F", "length_ang": 1.607, "bond_order": 0.62, "charge": -0.59, "hydrogen_bonds_accepted": 0, "angle_from_the_leaving_atom": 75}, {"atoms": "Si6–F10", "group": "F", "length_ang": 1.627, "bond_order": 0.59, "charge": -0.61, "hydrogen_bonds_accepted": 0, "angle_from_the_leaving_atom": 174}]}, "the products' complex"], "barrier_at_25_C_kJ_per_mol": {"ωB97M-V": 35.4, "PBE0-D3(BJ)": 52.5, "r²SCAN-D4": 49.7, "LC-ωPBE-D3(BJ)": 47.1, "ωB97M-V in C-PCM": 37.2}}, "net_reaction": {"about": "That bond's reaction with the neutral reagent, between separate molecules in the continuum with no explicit water, each at 1 mol/L but for water, which is pure. Against eight measured equilibria, ωB97M-V's net reactions are 28 kJ/mol (109%) too favourable for the four in which HF replaces a borate's OH, and 6 (47%) off on average for the rest. Against the NBS tables (Wagman et al., J. Phys. Chem. Ref. Data 11, Suppl. 2, 1982), ωB97M-V in SMD hydrates a lone HF 14 kJ/mol (43%) too weakly, and a water 4 kJ/mol (16%) too strongly, which by itself makes the side with HF too high.", "smiles": "F + O[Si](O)(O)O[Si](O)(O)F >> O[Si](O)(F)F + O[Si](O)(O)O", "free_energy_at_25_C_kJ_per_mol": {"ωB97M-V": -26.9, "PBE0-D3(BJ)": -25.4, "r²SCAN-D4": -29.9, "LC-ωPBE-D3(BJ)": -23.7, "CCSD(T)": -26.3, "ωB97M-V in C-PCM": -23.3}, "energy_without_thermal_terms_by_ωB97M-V_kJ_per_mol": -18.4}, "other_saddles_or_held_points": {"about": "These are the structures' own B3LYP-D4 energies, with no thermal terms, above the reactants' complex. None is on the paths above.", "list": [{"between": ["the products' complex", "an adduct"], "is_a_saddle": true, "energy_kJ_per_mol": 62.6, "changing_bonds_ang": ["O–Si 2.39"]}, {"between": ["an adduct", "an adduct"], "is_a_saddle": true, "energy_kJ_per_mol": 71.4, "changing_bonds_ang": ["O–H 1.21", "O–H 1.21"]}, {"between": ["intermediate 1", "an adduct"], "is_a_saddle": true, "energy_kJ_per_mol": 82.9, "changing_bonds_ang": ["Si–F 2.28", "F–H 1.12", "O–H 1.23"]}]}, "starts_in_the_search": 9442, "series": ["Si–OSi(OH)₃, with OH or F on the centre, in which what changes is the number of F groups on the centre", "M(OH)₂F–OM(OH)₃, in which what changes is the element M", "Si(OH)₂F–OSi(OH)₃ with each etchant"], "structures_ang": {"the separate cluster": ["O -1.373 -2.008 1.056", "Si -1.193 -0.834 -0.059", "O -0.459 -1.336 -1.431", "O -2.723 -0.322 -0.278", "O -0.245 0.373 0.488", "Si 1.176 1.127 0.499", "O 1.483 1.993 -0.837", "O 2.341 0.025 0.709", "F 1.125 2.130 1.755", "H -0.593 -2.498 1.358", "H -0.848 -2.066 -1.935", "H -2.898 0.391 -0.910", "H 0.929 2.752 -1.075", "H 3.277 0.275 0.660"], "the reactants' complex": ["O -2.232 0.800 -2.247", "Si -1.771 0.053 -0.884", "O -3.096 -0.453 -0.096", "O -0.883 1.085 0.040", "O -0.841 -1.236 -1.285", "Si 0.557 -2.043 -1.264", "O 1.583 -1.612 -2.429", "O 1.271 -1.987 0.193", "F 0.184 -3.579 -1.582", "F 1.831 0.876 -2.940", "F -0.737 0.598 2.531", "O -3.330 0.171 2.502", "O 1.539 1.778 -0.707", "O -0.313 -1.977 2.267", "O -0.461 1.085 -4.211", "O 1.766 0.983 3.229", "O 2.833 0.235 0.838", "H -1.577 0.890 -2.997", "H -3.231 -0.216 0.863", "H -0.801 0.909 1.031", "H 1.713 -0.640 -2.648", "H 1.910 1.924 3.410", "H 1.672 1.417 -1.690", "H 2.505 0.496 1.739", "H -2.376 0.401 2.647", "H 0.586 1.578 -0.444", "H -3.819 0.994 2.652", "H 0.083 -2.324 3.080", "H -0.476 -1.012 2.438", "H -0.499 0.350 -4.841", "H 0.430 1.011 -3.778", "H 0.686 -2.022 1.015", "H 0.800 0.903 3.011", "H 2.116 1.177 -0.081", "H 2.378 -0.614 0.638"], "saddle 1": ["O -1.207 2.053 1.768", "Si -1.417 0.552 1.182", "O -2.142 0.584 -0.295", "O -2.341 -0.232 2.257", "O 0.026 -0.202 0.958", "Si 0.958 -1.466 1.416", "O 0.268 -2.967 1.355", "O 2.564 -1.252 1.279", "F 0.863 -1.321 3.050", "F 0.172 1.158 -3.093", "F 1.035 -1.871 -0.768", "O -2.331 -2.915 2.339", "O -0.748 -0.810 -2.117", "O 1.589 1.630 -0.853", "O 0.098 3.689 0.063", "O 3.531 -1.339 -1.324", "O -1.693 2.679 -1.864", "H -0.730 2.721 1.211", "H -2.055 1.417 -0.851", "H -2.373 -1.226 2.291", "H 0.235 -3.319 0.451", "H 4.048 -2.134 -1.519", "H -0.001 -1.267 -1.574", "H -2.375 -3.243 3.250", "H -1.406 -3.085 2.048", "H -0.309 0.066 -2.608", "H -1.368 -0.419 -1.438", "H 1.143 1.471 -1.719", "H 1.212 0.948 -0.268", "H 0.780 3.044 -0.268", "H 0.573 4.492 0.322", "H 2.992 -1.276 0.393", "H 2.587 -1.620 -1.388", "H -1.020 2.211 -2.414", "H -1.159 3.250 -1.273"], "intermediate 1": ["O -2.481 0.366 1.428", "Si -0.860 0.364 1.244", "O -0.488 1.911 0.846", "O -0.135 -0.047 2.649", "O -0.468 -0.686 0.072", "Si 0.709 -1.313 -0.899", "O 1.797 -2.383 -0.204", "O 0.724 -0.858 -2.515", "F -0.324 -2.634 -1.349", "F -3.957 -1.478 0.189", "F 1.827 -0.034 -0.535", "O -1.831 0.277 -3.052", "O -2.859 -1.883 -1.872", "O 1.780 2.991 1.759", "O -1.595 2.605 -1.572", "O 2.127 -1.526 2.476", "O 3.387 0.786 1.485", "H -3.016 -0.350 1.014", "H 0.365 2.310 1.176", "H 0.683 -0.614 2.609", "H 1.517 -3.309 -0.253", "H 2.059 -1.943 1.589", "H -2.608 -1.017 -2.309", "H 2.935 0.481 0.667", "H -0.922 -0.088 -2.991", "H -1.985 -2.286 -1.659", "H -1.798 1.099 -2.504", "H 1.678 3.218 2.696", "H 2.439 2.255 1.740", "H -2.444 3.022 -1.360", "H -1.175 2.425 -0.696", "H 1.322 -0.119 -2.698", "H 2.738 -0.774 2.324", "H -3.464 -1.656 -0.746", "H 4.322 0.885 1.251"], "saddle 2": ["O -2.403 0.365 1.014", "Si -1.008 1.006 0.426", "O -1.198 0.979 -1.194", "O -0.824 2.490 1.046", "O 0.274 0.021 0.766", "Si 1.240 -0.393 2.376", "O 0.734 -1.957 2.263", "O 2.606 0.193 1.662", "F 2.071 -0.688 3.810", "F 0.220 0.645 3.129", "F 0.945 0.736 -2.525", "O 1.579 3.596 0.761", "O 1.011 -1.358 -1.085", "O -2.813 -0.847 -2.452", "O -1.699 -2.493 1.099", "O 2.631 1.599 -0.744", "O -1.178 -2.821 -1.610", "H -2.685 0.611 1.908", "H -0.369 0.943 -1.774", "H 0.062 2.944 0.954", "H -0.088 -2.140 1.747", "H 2.531 0.612 0.776", "H 1.545 4.423 0.258", "H 0.260 -1.961 -1.338", "H 2.022 2.942 0.162", "H 0.625 -0.675 -0.105", "H 1.057 -0.651 -1.798", "H -2.311 -0.136 -1.985", "H -3.677 -0.876 -2.013", "H -2.100 -1.602 1.094", "H -1.560 -2.704 0.149", "H 2.027 1.303 -1.482", "H 3.510 1.699 -1.138", "H -1.206 -3.623 -2.153", "H -1.832 -2.183 -2.003"], "the products' complex": ["O -1.495 0.857 -1.205", "Si -0.108 0.760 -2.068", "O -0.413 -0.194 -3.354", "O 0.378 2.206 -2.650", "O 1.125 0.187 -1.140", "Si -1.198 0.604 2.415", "O -0.584 -0.885 2.019", "O -1.307 1.858 1.301", "F -2.745 0.102 1.963", "F 0.368 1.173 2.909", "F -1.722 0.861 3.948", "O -1.889 -2.325 -2.592", "O 1.310 -2.431 -0.563", "O 2.195 1.726 0.876", "O -1.316 -2.616 0.097", "O 1.257 3.820 -0.646", "O 2.100 -1.442 1.908", "H -1.461 1.254 -0.300", "H -0.970 -0.993 -3.156", "H 0.703 2.856 -1.972", "H 1.188 -0.788 -0.961", "H -0.542 2.452 1.283", "H 1.657 -3.047 -1.225", "H -1.754 -2.395 -1.618", "H -2.835 -2.146 -2.703", "H 0.396 -1.007 2.082", "H 0.369 -2.689 -0.395", "H 1.624 1.571 1.653", "H 1.846 1.109 0.190", "H -1.679 -3.404 0.528", "H -1.159 -1.954 0.824", "H 0.507 4.242 -0.199", "H 1.600 3.151 -0.001", "H 2.565 -0.610 1.728", "H 1.989 -1.859 1.024"], "saddle 3": ["O -0.812 2.474 1.322", "Si -1.028 1.032 0.620", "O -2.370 0.375 1.258", "O -1.215 1.148 -1.009", "O 0.272 0.016 0.832", "Si 1.271 -0.509 2.322", "O 0.736 -2.058 1.971", "O 2.625 0.168 1.694", "F 2.096 -1.036 3.702", "F 0.273 0.412 3.235", "F 2.694 1.798 -0.328", "O 1.178 1.158 -2.248", "O 0.987 -1.265 -1.101", "O 1.393 3.779 0.651", "O -1.961 -2.295 1.356", "O -2.886 -0.741 -2.123", "O -0.999 -2.695 -2.126", "H -0.010 3.015 1.060", "H -2.350 -0.618 1.308", "H -0.393 1.242 -1.561", "H 1.071 -2.734 2.579", "H 2.569 0.750 0.886", "H 1.833 1.466 -1.542", "H 0.246 -1.838 -1.457", "H 1.434 1.574 -3.084", "H 0.585 -0.611 -0.083", "H 1.133 -0.550 -1.768", "H 1.263 4.427 -0.057", "H 1.939 3.041 0.243", "H -0.993 -2.288 1.547", "H -2.034 -2.649 0.457", "H -3.154 -0.464 -3.012", "H -2.326 -0.006 -1.779", "H -1.757 -2.054 -2.141", "H -1.310 -3.464 -1.625"], "intermediate 2": ["O -0.797 2.459 1.316", "Si -1.007 1.017 0.618", "O -2.321 0.324 1.267", "O -1.175 1.117 -1.009", "O 0.326 0.025 0.853", "Si 1.385 -0.448 2.391", "O 0.866 -2.001 2.071", "O 2.693 0.241 1.700", "F 2.228 -0.900 3.773", "F 0.357 0.482 3.249", "F 2.686 1.745 -0.395", "O 1.154 1.043 -2.293", "O 0.923 -1.433 -1.112", "O 1.371 3.753 0.521", "O -1.832 -2.320 1.308", "O -2.942 -0.542 -2.301", "O -1.494 -2.657 -1.434", "H -0.013 3.007 1.015", "H -2.268 -0.673 1.314", "H -0.347 1.170 -1.567", "H 1.219 -2.667 2.680", "H 2.612 0.783 0.863", "H 1.813 1.355 -1.595", "H 0.096 -1.930 -1.333", "H 1.350 1.528 -3.108", "H 0.577 -0.591 0.041", "H 1.032 -0.750 -1.809", "H 1.212 4.364 -0.214", "H 1.919 3.006 0.135", "H -0.898 -2.285 1.611", "H -1.764 -2.540 0.350", "H -2.892 -0.361 -3.252", "H -2.341 0.119 -1.881", "H -1.649 -3.474 -1.931", "H -2.079 -1.965 -1.842"], "saddle 4": ["O -0.785 2.314 1.298", "Si -0.993 0.887 0.544", "O -2.408 0.313 1.113", "O -1.119 1.069 -1.092", "O 0.260 -0.124 0.849", "Si 2.011 -0.422 2.724", "O 0.818 0.391 3.477", "O 2.959 0.296 1.665", "F 1.565 -1.912 2.318", "F 3.046 -0.773 3.929", "F 2.686 1.650 -0.402", "O 1.250 0.733 -2.298", "O 0.919 -1.779 -1.142", "O 1.382 3.680 0.517", "O -2.671 -2.362 0.919", "O -2.866 -0.459 -2.532", "O -1.656 -2.691 -1.610", "H -0.004 2.866 1.018", "H -2.541 -0.671 1.058", "H -0.274 1.010 -1.615", "H 0.942 0.558 4.424", "H 2.737 0.813 0.817", "H 1.872 1.117 -1.607", "H 0.045 -2.157 -1.395", "H 1.488 1.136 -3.145", "H 0.514 -0.778 0.139", "H 1.076 -1.040 -1.768", "H 1.195 4.283 -0.219", "H 1.920 2.936 0.121", "H -2.079 -2.791 1.555", "H -2.295 -2.579 0.030", "H -2.735 -0.245 -3.468", "H -2.269 0.158 -2.040", "H -1.861 -3.486 -2.124", "H -2.131 -1.941 -2.057"]}, "run_times": ["search by a learned potential (OrbMol-v2) plus a model of solvation (35 atoms): 1,119 s on 32 vCPUs (AMD EPYC).", "convergence of saddles, with the descents to their ends, by B3LYP-D4 in C-PCM water, in PySCF, 7 runs (35 atoms): 857 to 1,501 s each on 16 vCPUs (AMD EPYC, Intel Xeon).", "relaxation of the lowest candidates by B3LYP-D4 in C-PCM water, in PySCF, 5 runs (35 atoms): 271 to 772 s each on 16 vCPUs (AMD EPYC).", "vibrations by B3LYP-D4 in C-PCM water, in PySCF, 9 runs (35 atoms): 1,063 to 1,781 s each on 32 vCPUs (AMD EPYC, Intel Xeon).", "def2-TZVPD single points in PySCF, in four functionals in SMD water, and in ωB97M-V also in C-PCM and a vacuum, 12 runs (35 atoms): 1,167 to 1,763 s each on 8 vCPUs (AMD EPYC, Intel Xeon).", "search by a learned potential (OrbMol-v2) plus a model of solvation, 2 runs (14 to 21 atoms): 110 to 1,103 s each on 16 vCPUs (AMD EPYC, Intel Xeon).", "relaxation of the lowest candidates by B3LYP-D4 in C-PCM water, in PySCF (14 atoms): 283 s on 8 vCPUs (AMD EPYC).", "vibrations by B3LYP-D4 in C-PCM water, in PySCF, 2 runs (14 to 21 atoms): 184 to 340 s each on 16 vCPUs (AMD EPYC).", "relaxation of the lowest candidates by B3LYP-D4 in C-PCM water, in PySCF, 4 runs (2 to 21 atoms): 12 to 281 s each on 4 vCPUs (AMD EPYC).", "search by a learned potential (OrbMol-v2) plus a model of solvation, 3 runs (2 to 9 atoms): 11 to 208 s each on 4 vCPUs (AMD EPYC).", "vibrations by B3LYP-D4 in C-PCM water, in PySCF, 3 runs (2 to 9 atoms): 7 to 62 s each on 4 vCPUs (AMD EPYC).", "ωB97M-V/def2-QZVPPD single point in SMD water, in PySCF, 8 runs (35 atoms): 327 to 872 s each on 32 vCPUs (AMD EPYC, Intel Xeon).", "def2-TZVPD single points in PySCF, in four functionals in SMD water, and in ωB97M-V also in C-PCM and a vacuum, 5 runs (2 to 21 atoms): 11 to 374 s each on 4 vCPUs (AMD EPYC, Intel Xeon).", "ωB97M-V/def2-QZVPPD single point in SMD water, in PySCF (14 atoms): 176 s on 4 vCPUs (AMD EPYC).", "ωB97M-V/def2-QZVPPD single point in SMD water, in PySCF (21 atoms): 306 s on 8 vCPUs (Intel Xeon)."]}